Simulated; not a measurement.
{"formula": "La4MgGa", "space_group": "Pm", "property": "Bader charges", "method": {"name": "r²SCAN, with Bader's analysis of the density", "program": "our DFT code", "known_error": "In our tests on over 100 crystals, our DFT code's and VASP's mean charges of an element differed by 0.01 e in the median, and by about 0.3 e at most, in perchlorates, where our DFT code's match a calculation with all the electrons."}, "notes": ["Sites are numbered by element in the order of the structure's list, and are given only where an element's atoms differ by 0.05 e or more.", "A Bader charge is not an oxidation state: in a salt it's usually smaller, and in an alloy it also counts how the atoms share the space.", "Our own script averages the atoms' charges, and gives any maximum of the density on a bond between two like atoms of a non-metal or metalloid to those atoms.", "Electrons between the atoms, as in an electride, count as an atom's unless the density has a maximum there."], "caution": "The crystal's structure or ground state is in some doubt; see the notes after the results.", "values": {"mean_charges_e": {"La": 0.45, "Mg": -0.41, "Ga": -1.4}, "charges_of_unlike_sites_e": {"La1": 0.64, "La2": 0.13, "La3": 0.61, "La4": 0.43}, "mean_basin_volumes_Å3": {"La": 30.8, "Mg": 28.3, "Ga": 30.4}}, "structure": {"cell": {"a": 3.768, "b": 5.506, "c": 8.887, "beta": 99.46}, "sites": [["La", "1a", 0, 0, 0], ["La", "1a", 0.3212, 0, 0.691], ["La", "1b", 0.1764, 0.5, 0.2253], ["La", "1b", 0.906, 0.5, 0.6159], ["Mg", "1a", 0.6873, 0, 0.359], ["Ga", "1b", 0.5207, 0.5, 0.9158]], "relaxed_in": "r²SCAN", "starting_structure": "a calculated one from the Alexandria database"}, "ground_state": {"method": "r²SCAN", "program": "our DFT code", "energy_above_hull_meV_per_atom": 84, "magnetic_order": "ferromagnetic", "kind_of_order_is_decided_in_this_method": false}, "notes_on_the_results": {"notes": ["The remaining notes are on the crystal's structure and ground state.", "Started from a learned potential's guess instead, DFT relaxes the crystal into another form, with space group Amm2 and 32.04 Å³ per atom, which is 31 meV per atom lower, and which the energy above the hull doesn't count.", "The magnetic order is undecided, since a rougher run with opposed spins, which are slight within the atomic spheres, ended near or below parallel spins and wasn't followed up. DFT often gives a metal weak moments that the real one lacks, so this one's may not be real."]}, "run_times": {"this_property": ["Our DFT code, r²SCAN single point with Bader charges (6 atoms, 528 k-points, spin-polarised): 80 s on 16 vCPUs (AMD EPYC)."]}}